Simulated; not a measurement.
{"formula": "NbPd8", "space_group": "I4/mmm", "property": "relaxed structure and formation energy", "method": {"name": "r²SCAN", "program": "dft", "known_error": "On alloys and other crystals with few anions or none in our tests, it missed measured formation enthalpies by 0.05 eV per atom and volumes by 1.5% on average. Its competing phases and elements may have used one too. Put on one zero, their energies agreed within 0.13 meV per atom in nine of ten, but about one magnetic run in fifty ended in another state."}, "notes": ["A learned potential took the relaxation's first steps, and DFT finished it. No distortion of lower symmetry was looked for, except any that an order of spins or orbitals brings, so the crystal may be unstable against one.", "The hull is built from a list of measured and predicted phases of these elements, in the same method. Most of those were relaxed by a learned potential and then loosely by DFT, which in a few left the potential's cell as it was.", "In our tests the cohesive energies of 22 transition metals missed by 0.4 eV per atom on average, and a compound carries its elements' errors in proportion.", "The states at the Fermi level are averaged over about 0.1 eV.", "A label such as Pd1 counts that element's sites, in the structure's order.", "The formation energy is relative to bcc Nb and fcc Pd (ferromagnetic in r²SCAN, unlike the real metal; the moments lower it by about 10 meV per atom).", "Our list of phases has no other structure of this formula, so none was compared."], "values": {"formation_energy_eV_per_atom": -0.299, "energy_above_hull_meV_per_atom": 0, "cohesive_energy_eV_per_atom": 4.66, "band_gap_eV": 0.0, "states_at_fermi_level_per_eV_per_atom": 0.64, "unenhanced_sommerfeld_coefficient_mJ_per_K2_per_mol_of_atoms": 1.51, "density_g_per_cm3": 11.57, "volume_Å3_per_atom": 15.05, "magnetic_order": "none", "dimensions_of_bonding": 3, "is_polar": false, "nearest_neighbours_Å": {"Pd–Pd": 2.72, "Nb–Pd": 2.73}, "neighbours": {"Nb": "12 Pd (4 at 2.73 and 8 at 2.75 Å) [cuboctahedron]", "Pd1": "10 Pd at 2.72 to 2.82 Å and 2 Nb at 2.75 Å [cuboctahedron]", "Pd2": "1 Nb at 2.73 Å and 11 Pd at 2.76 to 2.83 Å [cuboctahedron]"}, "shortest_distances_of_other_pairs_Å": {"Nb–Nb": 3.94}, "lowest_mixture_of_other_formulas": [{"formula": "NbPd7", "space_group": "I4/mmm", "share_of_atoms": 0.889, "formation_energy_eV_per_atom": -0.291, "structure_is_from": "Alexandria"}, {"formula": "Pd", "share_of_atoms": 0.111}], "energy_above_that_mixture_meV_per_atom": -40}, "structure": {"cell": {"a": 8.295, "c": 3.938}, "sites": [["Nb", "2a", 0, 0, 0], ["Pd", "8h", 0.3362, 0.3362, 0], ["Pd", "8i", 0.3294, 0, 0]], "relaxed_in": "r²SCAN", "before_relaxation": {"source": "a calculated one from the Open Quantum Materials Database", "space_group": "I4/mmm", "cell": {"a": 8.368, "c": 3.934}, "sites": [["Nb", "2a", 0, 0, 0], ["Pd", "8h", 0.3361, 0.3361, 0], ["Pd", "8i", 0.3302, 0, 0]]}}, "notes_on_the_results": {"notes": ["The relaxed crystal is itself among the listed phases, one from OQMD.", "No lower state came from starting with parallel spins."]}, "run_times": {"relaxation_and_ground_state": ["The learned potential PET-MAD, first guess at the structure, which DFT may not use (9 atoms): 12 s on 4 vCPUs (Intel Xeon).", "r²SCAN single point, 5 runs (9 atoms): from 6 s (81 k-points, spin-polarised) to 15 s (320 k-points, spin-polarised, light settings) on 4 vCPUs (AMD EPYC), summing to 54 s.", "r²SCAN relaxation (9 atoms, 320 k-points, 6 steps): 15 s on 4 vCPUs (AMD EPYC).", "r²SCAN single point with band energies (9 atoms, 320 k-points, bands at 159 k-points): 7 s on 16 vCPUs (AMD EPYC).", "Together these used 7.3 vCPU-minutes."]}}